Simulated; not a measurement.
{"material": "bilayer SrBiS₂F", "family": "bilayers of layered halides, oxides and other crystals", "design": {"layer": "SrBiS2F"}, "method": "The DFT code. r²SCAN+rVV10 with PAW at 500 eV (700 eV for the lattice) and 0.1 eV of Gaussian smearing, on two layers in about 14 Å or more of vacuum. The lattice and atoms are relaxed, and again with the layers pressed up to 1.2 Å closer, and the lower minimum is kept. Then one layer is moved in steps of 0.1 to 0.25 Å, and the planes of atoms are nudged. Band gaps are found on a k-mesh, where any spin–orbit shift is r²SCAN's, and any shift to HSE06 is interpolated from a mesh that may be coarser.", "check_against_measurements": {"summary": "The gap was compared with those of 43 bulk crystals (Crystallography Open Database), 36 of them with halogens outermost. On the 40 that gave a value it was 0.02 Å too wide on average, and 0.11 Å off in a change between two of them, against 1.0 Å for predicting none. Only three had gaps under 2 Å, which came out about 0.16 Å too narrow, and without them the error is 0.09 Å against 0.46. All but one had at most 8 atoms in a layer's cell, as only half of the list does. The comparison leaves out hydroxides, which are unchecked, and five layers with pnictogens outermost that had been compared earlier, one of which was 1.1 Å wider than its bulk crystal. The stiffnesses were compared with 13 crystals' each, nearly all from a bulk crystal's elastic constants or vibrations, which needn't be a bilayer's. A change in the shear stiffness was off by a factor of 2.3, against 2.7 for predicting none, and one in the normal stiffness by a factor of 2.6, which is no better than predicting none. Without that same pnictogen the factors are 1.5 and 1.9. The work of separation is unchecked.", "properties": {"gap between the layers": {"bar": "met", "least_change_taken_as_resolved": "0.35 Å"}}, "failed": {"normal stiffness": "an error in a change of 0.96 in the logarithm, against a bar of 0.25 and 0.88 for predicting no change"}}, "no_result": "The stack is not at a minimum: its energy falls as some of its planes move.", "run_times": ["r²SCAN+rVV10 relaxation of the lattice in the DFT code, 2 runs (20 atoms): 177 to 195 s each on 16 vCPUs (AMD EPYC).", "r²SCAN+rVV10 relaxation, 3 runs (10 to 20 atoms): 27 to 48 s each on 16 vCPUs (AMD EPYC).", "r²SCAN+rVV10 single points, 15 runs (20 atoms): 43 to 1,096 s each on 16 vCPUs (AMD EPYC, Intel Xeon)."]}